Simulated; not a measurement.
{"formula": "Sr2Mn(PO4)(P2O7)", "space_group": "P2_1/c", "property": "effective masses", "method": {"name": "r²SCAN+U without spin–orbit coupling or phonons, as the bare bands' conductivity masses, averaged over each edge's carriers at 300 K", "program": "The DFT code and BoltzTraP2 26.3.1"}, "notes": ["A carrier's mass is the harmonic mean over directions.", "The distance to the next band is the least at one k-point, among the states within 0.1 eV of the edge.", "A density-of-states mass is that of one band with both spins which would hold as many carriers.", "The moments are held in their order, which a real crystal may have lost at 300 K. Another order, even of nearly the same energy, can halve or double a heavy mass.", "Values are capped at 50 mₑ. A heavier mass is only rough, and the interpolation's noise can make it far too light.", "These masses can depend strongly on the U, and with the same U two codes differed by a quarter in one of our tests. Real carriers in such a crystal may hop as small polarons, which are left out.", "Coordinates of k are in the reciprocal axes of the conventional cell.", "The remaining notes are on the crystal's structure and ground state.", "In our tests on oxides, the gap in r²SCAN with a U missed measured ones by 0.5 eV on average, and was about as often too wide as too narrow.", "r²SCAN+U can choose the wrong magnetic order, or give one to a crystal that really has none."], "caution": "Some of these results are doubtful; see the notes after them.", "structure": {"cell": {"a": 6.668, "b": 6.849, "c": 19.124, "beta": 99.29}, "sites": [["Sr", "4e", 0.1615, 0.0402, 0.2685], ["Sr", "4e", 0.185, 0.1423, 0.5724], ["Mn", "4e", 0.4592, 0.6315, 0.6235], ["P", "4e", 0.0569, 0.1374, 0.908], ["P", "4e", 0.3212, 0.6898, 0.4566], ["P", "4e", 0.3236, 0.5406, 0.2288], ["O", "4e", 0.0056, 0.1867, 0.449], ["O", "4e", 0.1297, 0.5209, 0.6246], ["O", "4e", 0.1876, 0.5012, 0.4687], ["O", "4e", 0.191, 0.6928, 0.255], ["O", "4e", 0.191, 0.6616, 0.9142], ["O", "4e", 0.1942, 0.1366, 0.7025], ["O", "4e", 0.2033, 0.1799, 0.8566], ["O", "4e", 0.4113, 0.7401, 0.0317], ["O", "4e", 0.4233, 0.6119, 0.1638], ["O", "4e", 0.4896, 0.5158, 0.7156], ["O", "4e", 0.4982, 0.6198, 0.4194]], "relaxed_in": "r²SCAN+U (U = 1.7 eV on Mn)", "starting_structure": "a measured one from the Crystallography Open Database"}, "values": {"electron_mass_mₑ": 2.9, "electron_masses_by_direction_mₑ": {"along c": 1.3, "along b": 4.1, "normal to the bc plane": 32}, "electron_density_of_states_mass_mₑ": 2.5, "effective_density_of_conduction_states_at_300_K_per_cm3": 9.7e+19, "conduction_bottom_at": "Γ", "distance_to_the_next_conduction_band_of_its_spin_eV": 0.0, "distance_to_the_conduction_bottom_of_the_other_spin_eV": 2.35, "hole_mass_mₑ": 4.3, "hole_masses_by_direction_mₑ": {"along a": 1.5, "along b": 47, "normal to the ab plane": "over 50"}, "hole_density_of_states_mass_mₑ": 4.3, "effective_density_of_valence_states_at_300_K_per_cm3": 2.2e+20, "valence_top_at": "zone-boundary point k = (0.5, 0, 0)", "distance_to_the_next_valence_band_of_its_spin_eV": 0.0, "distance_to_the_valence_top_of_the_other_spin_eV": 0.41}, "ground_state": {"method": "r²SCAN+U", "program": "dft", "energy_above_hull_meV_per_atom": 0, "magnetic_order": "ferromagnetic", "kind_of_order_is_decided_in_this_method": false}, "notes_on_the_results": {"notes": ["Holes, whose edge lies at the zone-boundary point k = (0.5, 0, 0): 1.51 mₑ along a, 47.2 along b and 110 normal to the ab plane, with a harmonic mean of 4.33. Their density-of-states mass, that of one band with both spins which would hold as many carriers as all their valleys do, is 4.30 mₑ. At the edge's own wavevector, the next band of its spin lies 0.02 eV lower. Among the states within 0.1 eV of the edge, that vertical distance falls to zero. The other spin's edge lies about 0.41 eV lower.", "The gap of these bands, 1.46 eV, is well under HSE06's, 2.98, but HSE06 can overstate the gaps of such compounds, so either may be the nearer.", "The remaining notes are on the crystal's structure and ground state.", "The magnetic order is undecided, since the lowest states are too close to rank with confidence.", "The gap depends on the order: in r²SCAN+U and on the same k-points, another state, with opposed spins and no net moment, has a gap that is 0.26 eV wider."], "on_the_method": {"known_error": "We have no test on magnets or on bands as narrow as its holes', whose masses depend strongly on the functional and the U, and whose real carriers often hop as small polarons."}}, "run_times": {"this_property": ["r²SCAN+U single point with band energies, 10 runs (68 atoms, 48 k-points, spin-polarised): from 99 s (bands at 22 k-points) to 6.9 min (bands at 160 k-points) on 16 vCPUs (AMD EPYC), summing to 50 min.", "BoltzTraP2, band interpolation and Boltzmann transport (68 atoms, 13 bands, 675 irreducible k-points): 12 s on 4 vCPUs (Intel Xeon).", "Together these used 13 vCPU-hours."]}}